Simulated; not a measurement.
{"formula": "K2PaTeO6", "space_group": "P4mm", "property": "Bader charges", "method": {"name": "r²SCAN, with Bader's analysis of the density", "program": "our DFT code", "known_error": "In our tests on over 100 crystals, our DFT code's and VASP's mean charges of an element differed by 0.01 e in the median, and by about 0.3 e at most, in perchlorates, where our DFT code's match a calculation with all the electrons."}, "notes": ["A Bader charge is not an oxidation state: in a salt it's usually smaller, and in an alloy it also counts how the atoms share the space.", "Our own script averages the atoms' charges, and gives any maximum of the density on a bond between two like atoms of a non-metal or metalloid to those atoms.", "Electrons between the atoms, as in an electride, count as an atom's unless the density has a maximum there.", "The values leave out spin–orbit coupling.", "The remaining notes are on the crystal's structure and ground state.", "Few compounds of Pa have been made, so a missing competing phase is likelier than usual."], "caution": "The crystal's structure or ground state is in some doubt; see the notes after the results.", "values": {"mean_charges_e": {"K": 0.85, "Pa": 2.95, "Te": 2.81, "O": -1.25}, "mean_basin_volumes_Å3": {"K": 17.8, "Pa": 15.4, "Te": 11.6, "O": 15.0}}, "structure": {"cell": {"a": 5.954, "c": 4.3}, "sites": [["K", "2c", 0.5, 0, 0], ["Pa", "1a", 0, 0, 0.4941], ["Te", "1b", 0.5, 0.5, 0.5148], ["O", "1a", 0, 0, 0.9944], ["O", "1b", 0.5, 0.5, 0.9623], ["O", "4d", 0.2574, 0.2574, 0.4939]], "relaxed_in": "r²SCAN", "starting_structure": "a calculated one from the Alexandria database"}, "ground_state": {"method": "r²SCAN", "program": "our DFT code", "energy_above_hull_meV_per_atom": 64, "magnetic_order": "none"}, "notes_on_the_results": {"notes": ["The remaining notes are on the crystal's structure and ground state.", "By the formula's charges, its Te has a partly filled s shell, so in the real crystal those ions may split into two valences and open a gap. In our tests BaBiO₃, SrBiO₃ and BiO₂ were metals with one Bi site, but had gaps in lower forms with two."]}, "run_times": {"this_property": ["Our DFT code, r²SCAN single point with Bader charges (10 atoms, 588 k-points): 50 s on 4 vCPUs (Intel Xeon)."]}}